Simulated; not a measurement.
{"material": "amorphous SiO₂/largely crystalline HfO₂ with an oxide layer of 50% Gd and 50% La", "family": "dipole layers between amorphous silica and largely crystalline hafnia", "design": {"dopant": "La", "codopant": "Gd", "share": 50}, "added_cations_1e14_per_cm2": {"Gd": 3.63, "La": 3.63}, "method": "Learned potentials made this structure. NEP89 quenched the two films, and PET-MAD relaxed them, and then, with every mass set to 25 u, melted the middle of the stack at 5000 K, held it at 3200 K for 4.5 ps, cooled it to 1400 K in 9 ps and then to 100 K, and relaxed it. r²SCAN in VASP at 420 eV (PAW, Γ point, dipole correction) then relaxed it for up to 12 steps, towards 0.12 eV/Å. Atoms tagged 0 stayed where the potentials put them, and those tagged 2 moved as one body. A threshold shift is the vacuum step of a blank, which is the same stack with a layer of HfO₂, less this stack's. The learned potential is poor for open 4f shells, so it melted Y in place of Gd, and only the DFT relaxation tells the two apart. There Gd is trivalent, with its 4f electrons held in the core, so their levels are left out of the gap. Our DFT code has no PAW file of Eu, Gd or Yb with 4f in the core, so VASP calculated these cells. The undoped ones are our DFT code's.", "check_against_measurements": {"summary": "This method missed its check against measured shifts twice. At first, against the stack with no layer, only three of La, Al, Y, Mg and Sc had the right sign, where four were asked. The blank was brought in after that, and Ti, Ta, Sr and three lanthanides were tried, the last with Y standing in for them in the melt. Differences between layers were then 0.32 V off (root mean square), where 0.25 was allowed and predicting no change gives 0.44. Against the blank, ten of the 11 shifts were too negative, and two of the three measured as positive weren't reproduced. The most negative shift was about twice the largest reported for it, and for the four new elements with negative measured shifts, differences were no better than predicting none. So the check supports a large change's direction, and not its size. Most measured doses are unknown, and two values are inferred from abstracts. The other elements, and the gap, thickness and energy, are unchecked.", "properties": {"threshold shift": {"bar": "missed, with differences between layers 0.32 V off, where 0.25 was allowed and predicting no change gives 0.44, and two of three measured positive shifts not reproduced", "least_change_taken_as_resolved": "0.75 V"}}}, "limits": "There is no silicon channel, gate metal or fixed charge, and the layer was put at the interface by hand. The potentials have no explicit long-range electrostatics. PET-MAD's energies favour large dipoles more than r²SCAN's do, so it probably exaggerates differences between layers. The slab's free faces can set its gap. The melt's height is fixed by an assumed volume for each oxide, which the added thickness mostly repeats.", "zero_of_the_shifts": "The blank only adds HfO₂ to HfO₂, which should shift nothing, yet its vacuum step lies 0.26 ± 0.05 V from that of the stack with no layer, for an unknown cause. So the zero of these shifts is unsure by about that much, and those from the blank were mostly more negative than the measured ones.", "cells": 128, "threshold_shift_V": {"mean": -0.617, "standard_error": 0.077}, "added_thickness_angstrom": {"mean": 2.789, "standard_error": 0.024}, "slab_gap_r2SCAN_plus_HSE06_opening_eV": {"mean": 5.041, "standard_error": 0.06}, "energy_per_cation_from_crystalline_oxide_eV": {"mean": -0.343, "standard_error": 0.031}, "single_cells_shifts_V": [1.21, -1.14, -0.43, -0.91, -0.81, 0.49, -0.74, -1.56, -1.44, -0.86, -0.16, -1.0, -0.65, -1.14, -0.43, -0.41, -0.78, -0.68, -0.41, -0.68, 0.34, -0.09, 0.42, 0.76, -1.47, -0.14, -1.01, -0.59, -1.01, -0.72, 0.67, -1.69, -3.25, -0.07, -1.63, -1.35, -0.87, 0.25, -0.13, -0.39, -1.35, -0.88, -0.47, -0.63, -1.11, -1.3, -0.5, 1.56, 0.46, -0.37, -0.23, -0.31, -1.04, -0.05, -0.92, 0.68, 0.14, -1.15, 0.24, -1.5, 0.44, -0.61, 1.05, -0.14, -0.85, -1.1, -1.39, -0.34, -0.46, -2.09, -0.48, -0.27, 0.48, -1.64, -0.44, -1.72, -2.37, 0.07, -0.57, -1.18, -1.1, 0.67, -1.35, -1.87, 0.04, -0.31, -0.63, 0.74, -1.85, -1.81, 0.72, -1.61, -0.22, 0.29, -0.67, -1.54, -1.53, 0.28, -0.27, -1.94, -2.45, -0.67, -1.23, 0.4, 1.49, -0.84, -1.59, -0.81, -1.05, -1.56, 0.47, -0.41, -0.15, -0.45, -0.35, 0.22, -2.11, -0.28, -2.13, -1.72, -0.04, 0.52, 0.02, -1.43, -1.69, 0.65, 0.07, -1.12], "report": "Means over 128 cells, each ± its standard error. Of its oxygens, 44% also bind Si and 56% Hf. Its depths have a standard deviation of 2.1 Å.\nLa: effective coordination number 5.2, with La–O bonds of 2.41 Å. Of its oxygens, 44% also bind Si and 57% Hf. Its depths have a standard deviation of 2.0 Å.\nAgainst the stack with no layer, Si–O–Si bridges change by −2.6 ± 0.2 a cell, and oxygens on just one Si by +5.2 ± 0.4. Against the blank, whose HfO₂ itself opens about two bridges, they change by −0.5 ± 0.2 and +1.1 ± 0.4.\nThickness added to the stack with no layer: +2.79 ± 0.02 Å. The melt was held 2.89 Å taller, by an assumed 39.9 Å³ for each added cation with its oxygen, so this thickness mostly repeats an input.\nGap of the whole slab: 5.04 ± 0.06 eV, against 5.09 in the blank. It is r²SCAN's mean of 3.94 eV, plus the 1.10 eV that HSE06 adds in 4 of the cells.\nIn r²SCAN the highest filled state lies 92% on O, with 26% in the two unmelted outer layers. In r²SCAN the lowest empty state lies 49% on Hf, 22% on O, 14% on La, 8% on Si, 7% on Gd, with 53% in the two unmelted outer layers. A state's shares are of its weight inside VASP's PAW spheres, and another division would give other shares.\nEnergy to take in a cation from Gd₂O₃ (space group 206, relaxed in r²SCAN in VASP) and La₂O₃ (space group 164, relaxed in r²SCAN in VASP): −0.34 ± 0.03 eV. It includes what the fast quench leaves in the glass.\nThe learned potential is poor for open 4f shells, so it melted Y in place of Gd, and only the DFT relaxation tells the two apart. The undoped ones are our DFT code's.\nr²SCAN's root mean square force on the melted atoms was 0.28 eV/Å before it relaxed them. The largest force left in a cell has a median of 0.23 eV/Å, and is at most 1.29.", "run_times": ["melt and quench of 2 cells with the learned potential PET-MAD, 64 runs (164 atoms): 2,233 to 5,214 s each on 4 vCPUs (AMD EPYC, Intel Xeon).", "r²SCAN relaxation in VASP, 128 runs (164 atoms): 1,324 to 6,794 s each on 16 vCPUs (AMD EPYC, Intel Xeon).", "HSE06 single point in VASP, 4 runs (164 atoms): 1,535 to 2,508 s each on 16 vCPUs (AMD EPYC)."]}